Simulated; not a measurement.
{"formula": "HoIr2Si2", "space_group": "P4/nmm", "property": "surface energy and work function", "of": {"face": "(1 0 1)", "terminations": ["2 Ho, with IrSi at 0.94 Å beneath it as cut", "IrSi, with IrSi at 0.49 Å and IrSi at 1.40 Å beneath it as cut"]}, "method": {"name": "r²SCAN on a slab", "program": "our DFT code", "known_error": "In our r²SCAN tests, work functions were 0.2 eV too low on average and up to 0.7 (37 faces of 16 crystals), and five elements' mean surface energies within 21% of measurement; compounds' are untested."}, "notes": ["The surface stress is rough: in our test on one face of a metal, it went from 0.8 to 1.9 N/m with the mesh and the thickness.", "The cut breaks 18.4 Ho–Ir (3.11 to 3.22 Å), 18.4 Ho–Si (3.14 to 3.17 Å), 9.2 Ir–Si (2.41 Å) and 4.6 Ir–Ir (2.89 Å) bonds per nm², for the two new faces together.", "The slab's two sides differ, so its energy and stress are their means, and any pair of numbers is in the order of the terminations.", "The slab is bare and stoichiometric. A learned potential (PET-OMat) chose its cut and starting positions, from which r²SCAN relaxed it, with its middle held. A reconstruction may have been missed, and no other thickness was tried.", "The values leave out spin–orbit coupling.", "The remaining notes are on the crystal's structure and ground state.", "A real form can lie above another if it is made at high pressure or temperature. DFT can also misrank two forms, as r²SCAN puts rutile above anatase, and hcp Co above bcc.", "Ho is calculated as trivalent, with its 4f electrons held in the core, so their moment and levels are left out. Its PAW file is pslibrary's, regenerated with an added f projector that was set by agreement with VASP.", "The ground state's values with spin–orbit coupling are our DFT code's without it, plus the changes that VASP finds in r²SCAN, since our DFT code can't add it with our PAW files that hold 4f electrons in the core."], "caution": "The crystal's structure or ground state is in some doubt; see the notes after the results.", "values": {"mean_surface_energy_J_per_m2": 1.97, "work_function_eV": [2.75, 5.06], "mean_tensile_surface_stress_averaged_over_directions_N_per_m": 1.3, "outer_atoms_move_out_from_slab_middle_A": [{"Ho": -0.33}, {"Ir": -0.29, "Si": -0.08}]}, "structure": {"origin_choice": 2, "cell": {"a": 4.093, "c": 9.807}, "sites": [["Ho", "2c", 0.25, 0.25, 0.2536], ["Ir", "2a", 0.75, 0.25, 0], ["Ir", "2c", 0.25, 0.25, 0.6296], ["Si", "2b", 0.75, 0.25, 0.5], ["Si", "2c", 0.25, 0.25, 0.8693]], "relaxed_in": "r²SCAN", "starting_structure": "a calculated one from the Materials Project", "slab": {"atoms": 30, "thickness_A": 11.3, "surface_cell": {"a": 4.09, "b": 10.63, "gamma": 90.0}}}, "ground_state": {"method": "r²SCAN", "program": "our DFT code", "energy_above_hull_meV_per_atom": 29, "magnetic_order_without_4f_moments": "none"}, "notes_on_the_results": {"notes": ["Another cut of this face gives 1.92 J/m².", "The remaining notes are on the crystal's structure and ground state.", "The crystal lies 29 meV per atom above another structure of this formula, one from the Materials Project in space group I4/mmm."]}, "run_times": {"this_property": ["The learned potential PET-OMat, first guess at the structure, which DFT may not use (10 atoms): 13 s on 4 vCPUs (AMD EPYC).", "The learned potential PET-OMat, screening and relaxations of candidate slabs, 4 runs (at most 112 atoms): from 46 s (1 face) to 5.7 min (13 faces) on 16 vCPUs (AMD EPYC), summing to 8.8 min.", "Our DFT code, r²SCAN relaxation in a fixed cell, 5 runs (cell with vacuum): from 34 s (20 atoms, 81 k-points, 5 steps) to 2.4 min (30 atoms, 36 k-points, 5 steps) on 16 vCPUs (Intel Xeon), summing to 6.9 min.", "Our DFT code, r²SCAN single point, 9 runs: from 14 s (10 atoms, 1,372 k-points) to 1.8 min (30 atoms, 84 k-points, cell with vacuum) on 16 vCPUs, summing to 6.7 min.", "Together these used 6.0 vCPU-hours.", "These runs were for 5 cuts of its faces together."]}}